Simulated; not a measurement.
{"formula": "LiCuPtO4", "space_group": "Imma", "property": "magnetic ground state among collinear orders", "method": {"name": "r²SCAN", "program": "dft", "known_error": "On insulators without a U in our tests, it told rightly whether a magnet has a net moment or is an antiferromagnet in 124 of 135, missed measured ordered moments by 0.4 μB on average, and gave an order to 9 of 22 that really have none. Its competing phases and elements may have used any of our builds. Put on one zero, their energies agreed within 0.13 meV per atom in nine of ten, but about one magnetic run in fifty ended in another state."}, "notes": ["The moments are spins alone, and a site's is that within a sphere whose radius is about 0.4 of its atom's shortest bond.", "A label such as O1 counts that element's sites, in the structure's order.", "The values with spin–orbit coupling rest on a further run, with no atom moved and the spins started along c. All the others leave it out."], "caution": "Some of these results are doubtful; see the notes after them.", "structure": {"cell": {"a": 5.828, "b": 6.092, "c": 8.415}, "sites": [["Li", "4e", 0, 0.25, 0.6339], ["Cu", "4c", 0.25, 0.25, 0.25], ["Pt", "4a", 0, 0, 0], ["O", "8h", 0, 0.0276, 0.2383], ["O", "8i", 0.2262, 0.25, 1.0128]], "relaxed_in": "r²SCAN", "starting_structure": "a calculated one from the Alexandria database"}, "values": {"magnetic_order": "antiferromagnetic", "kind_of_order_is_decided_in_this_method": true, "net_moment_μB_per_formula_unit": 0.0, "site_moments_μB": {"Cu": [1.0, -1.0], "O1": [0.31, -0.31], "O2": [0.15, -0.15]}, "with_spin_orbit": {"sizes_of_spin_moments_μB": {"Cu": 0.99, "O": {"from": 0.15, "to": 0.31}}}, "without_it_on_the_same_k_points": {"sizes_of_spin_moments_μB": {"Cu": 1.0, "O": {"from": 0.15, "to": 0.31}}}, "list_of_orders": [{"order": "parallel spins (0.7 μB on Cu)", "energy_meV_per_magnetic_atom": 0}, {"order": "spins opposed in half of the Cu–Cu pairs at 2.86 Å, half at 5.29 Å and half at 5.72 Å (0.7 μB on Cu)", "energy_meV_per_magnetic_atom": 19.9}, {"order": "the ground state's order (spins opposed in none of the Cu–Cu pairs at 2.86 Å, all at 5.29 Å and none at 5.72 Å)", "energy_meV_per_magnetic_atom": 22}, {"order": "spins opposed in all of the Cu–Cu pairs at 2.86 Å, all at 5.29 Å and none at 5.72 Å (0.7 μB on Cu)", "energy_meV_per_magnetic_atom": 40}]}, "ground_state": {"method": "r²SCAN", "program": "dft", "energy_above_hull_meV_per_atom": 0}, "notes_on_the_results": {"notes": ["By their coarse meshes of k-points, the list's energies can be several meV off.", "Spins are parallel out to 2.91 Å, and opposed in all of the Cu–Cu pairs at 5.19 Å and in none at 5.83 Å. The spins form alternating (001) layers, 4.2 Å apart.", "This is the lowest state found from 21 collinear starts. The list's distances and energies, per Cu, are from rougher runs with fewer k-points, on one structure from earlier in the search, far from the final one. With the two compared states relaxed and with the full k-points, this state lies 16.7 meV per Cu below parallel spins. The list leaves out further states, from +41 up.", "This order ends lower than in the list, after a relaxation that strains the crystal by up to 2.7% and shifts atoms by up to 0.16 Å.", "Without a U, the gap in r²SCAN of a compound with moments on an open d shell can be several times too narrow."]}}